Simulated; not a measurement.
{"step": "cyclo[CCHCH(O)CHCH]* → cyclo[CCHCHCHCH]* + O*", "face": "Pt(111)", "about": "Part of a network of reactions for the thermal atomic layer deposition of Pt on itself. The slab was cut from the crystal at rev-vdW-DF2's lattice (a = 3.954 Å), and is 6.8 Å thick, with its lowest 50% of atoms held. In rev-vdW-DF2's tests of this slab with Cl, CO and an adatom, a finer k-mesh than the energies' moved an energy of adsorption by up to 0.02 eV (1.5%), a wider cell (where the site was the same) by 0.03 eV (1.7%), and more held layers by 0.04 eV (2.7%), where the percentages are of those energies' mean size.", "method": "Plane-wave PAW DFT in our DFT code. rev-vdW-DF2 made the structures and vibrations, from starts that learned potentials proposed, and r²SCAN+rVV10, optB88-vdW and RPBE are single points on those structures. optB88-vdW is close kin to rev-vdW-DF2, so their agreement shows little, and RPBE has no dispersion, so it binds large fragments too weakly. A star marks what is adsorbed. Each fragment is alone in its cell on a clean face, where a film that grows is crowded and rough. Energies are electronic, with no zero-point energy unless they say so. The slab is Pt76, with its lowest 38 atoms held, in a cell of 1.29 nm² by 25 Å, with a dipole correction. Its k-mesh is 2×2 shifted for structures and 3×3 shifted for energies, which are extrapolated from a Gaussian smearing of 0.2 eV. Each energy had a search for lower electronic states. rev-vdW-DF2's also tested for a magnet, and the other methods have spin only where it found one. Wavenumbers are with the slab held still, so by the reduced mass the stretch of a bond to one of its atoms is too low, by up to about half where that atom is much the lighter. Reactants and products are each at their lowest found, and apart, from runs that aren't among those timed here. Atoms count as bonded within 1.22 times the sum of their covalent radii plus 0.1 Å, and hollows of different stacking aren't told apart.", "search": "The learned potential PET-MAD began 18 scans and 40 guesses with the bonds half made, and refined the lowest, which it also tried at 24 other places. Another learned potential climbed from 32 copies of the lowest tops. DFT tried 3 of the lowest paths, and a lower one may exist. Moves between sites and conformers are taken to be faster than the step. One calculator jumped between all these structures, which is the likely cause of any warning on its trajectory's energy.", "known_errors": ["Against 15 barriers of small molecules on Ru, Rh, Ir and NiAl, derived from measurements (three are those of functionals that match molecular beams, one of them RPBE), the mean absolute error was 0.41 eV (46% of the mean size) in rev-vdW-DF2, 0.50 (55%) in r²SCAN+rVV10, 0.35 (39%) in optB88-vdW and 0.16 (18%) in RPBE. On average rev-vdW-DF2 put the 7 from the gas 0.56 eV (77%) too low, the 5 splittings on the surface 0.29 eV (31%) too low and the 3 recombinations 0.28 eV (22%) too high. In rev-vdW-DF2, 29 differences between them of over 0.2 eV (0.87 on average) were 58% off, and 86% had the right sign. So rev-vdW-DF2 missed our pass mark (0.2 eV and 25%, with differences under 50% off and 85% right in sign). RPBE met it. Trends between faces are barely tested. No measured case had a halogen, a precursor or a large ligand, or was on Mo or a silicide.", "A random 162 steps were searched again on PET-MAD alone, about three times as hard and from another seed. In rev-vdW-DF2 its top was over 0.1 eV lower (about 14% of a typical barrier) in 24, and that much higher in 11. Only 10 of the lower ones were converged saddles that lead to the products, and those were at most 0.5 eV lower.", "As a test of the program alone, VASP made r²SCAN+rVV10 single points on the same structures for 1099 steps of smaller fragments without spin. Its barriers differed from our DFT code's by a mean 0.004 eV (0.6% of their mean size), and by at most 0.03."], "outcome": "The top is a saddle that was converged on DFT's forces, with a negative curvature along its mode. DFT relaxations from its two sides gave the structures before and after it. Those could stop at 0.05 eV/Å, so either may be a shelf and no true minimum.", "top_above_the_reactants_eV": {"rev-vdW-DF2": 0.97, "r²SCAN+rVV10": 1.13, "optB88-vdW": 0.9, "RPBE": 0.95, "range": "0.23 eV, 23% of their mean size (0.23 eV without RPBE)"}, "reaction_energy_eV": {"rev-vdW-DF2": -0.11, "r²SCAN+rVV10": -0.23, "optB88-vdW": -0.08, "RPBE": 0.03, "range": "0.26 eV, 231% of their mean size (0.15 eV without RPBE)", "signs": "too near zero to tell"}, "rates": {"about": "By transition-state theory, at kT/h over the highest in free energy of the top and the two sides, with no tunnelling, diffusion or count of equivalent paths. Where two fragments meet, a constant is per site, and is to be multiplied by both coverages. The adsorbate's atoms vibrate harmonically on a rigid slab, with imaginary modes and those under 50 cm⁻¹ raised to that, which understates the entropy of what is loosely bound.", "°C": [200, 300, 400], "forward": {"rev-vdW-DF2_zero_point_change_to_the_top_eV": -0.07, "rev-vdW-DF2_prefactor_over_the_top_at_300_°C_per_s": "2.6e+13", "log10_rate_constant_per_s": {"rev-vdW-DF2": [3.7, 5.5, 6.7], "r²SCAN+rVV10": [2.0, 4.1, 5.5], "optB88-vdW": [4.5, 6.1, 7.3], "RPBE": [3.9, 5.6, 6.9], "range": [2.5, 2.0, 1.8], "range_without_RPBE": [2.5, 2.0, 1.8]}}, "backward": {"rev-vdW-DF2_zero_point_change_to_the_top_eV": -0.02, "rev-vdW-DF2_prefactor_over_the_top_at_300_°C_per_s": "2.0e+13", "log10_rate_constant_per_s": {"rev-vdW-DF2": [2.0, 4.0, 5.4], "r²SCAN+rVV10": [-1.0, 1.6, 3.4], "optB88-vdW": [3.0, 4.9, 6.2], "RPBE": [3.7, 5.4, 6.6], "range": [4.7, 3.8, 3.2], "range_without_RPBE": [4.0, 3.3, 2.8]}}}, "in_rev-vdW-DF2": {"apart": {"cyclo[CCHCH(O)CHCH]*": "O to 1 Pt; C to 1 Pt (×3); C to 2 Pt", "cyclo[CCHCHCHCH]*": "C to 2 Pt; C to 1 Pt (×4)", "O*": "O to 3 Pt"}, "along_the_path": {"before": {"eV_against_the_top_on_the_structures_mesh": -0.96, "parting_O1–C2_Å": 1.39, "bonded": "O to 1 Pt; C to 1 Pt (×3); C to 2 Pt"}, "top": {"eV_against_the_top_on_the_structures_mesh": 0.0, "parting_O1–C2_Å": 1.88, "bonded": "O to 2 Pt; C to 1 Pt (×2); C to 3 Pt"}, "after": {"eV_against_the_top_on_the_structures_mesh": -0.7, "parting_O1–C2_Å": 2.69, "bonded": "O to 3 Pt; C to 1 Pt (×2); C to 2 Pt"}}, "at_the_top": {"bonds_to_the_slab_Å": {"O1–Pt(s)": [2.03, 2.12], "C4–Pt(s)": [2.11], "C6–Pt(s)": [1.98, 2.49, 2.49], "C7–Pt(s)": [2.21]}, "own_bonds_Å": {"C2–C4": 1.49, "C4–C6": 1.47, "C6–C7": 1.47, "C2–C9": 1.42, "C7–C9": 1.43}, "bader_charge_e": -0.49, "bader_charges_e": {"O1": -0.68, "C2": 0.13, "C4": -0.06, "C6": -0.12, "C7": -0.06, "C9": -0.01}, "work_function_eV": {"clean": 5.95, "with_it": 5.18}, "d_band_centre_of_the_bonded_atoms_when_clean_eV": -2.18, "largest_move_of_a_slab_atom_Å": 0.19, "wavenumbers_cm-1": "391i 114 168 178 224 303 357 373 386 537 616 744 775 790 817 846 950 977 998 1039 1051 1104 1228 1256 1333 1352 3042 3076 3089 3127", "structure_Å": "O1 0.00 0.00 1.56; C2 -1.12 0.95 2.71; H3 -0.33 0.97 3.46; C4 -1.54 2.19 2.00; H5 -1.17 3.16 2.34; C6 -2.96 2.04 1.64; C7 -3.40 0.76 2.21; H8 -4.44 0.55 2.47; C9 -2.30 0.17 2.89; H10 -2.35 -0.76 3.45; Pt(s) -0.86 -1.02 0.02; Pt(s) 1.37 0.77 0.14; Pt(s) -1.15 2.06 -0.07; Pt(s) -3.42 0.15 0.08; Pt(s) -3.82 3.08 0.18"}}, "run_times": ["a search for a fragment's poses with the learned potential PET-MAD (86 atoms): 506 s on 16 vCPUs (AMD EPYC).", "a search for a step's saddles with the learned potential PET-MAD (86 atoms): 1,421 s on 16 vCPUs (Intel Xeon).", "rev-vdW-DF2 search for a saddle and its ends in our DFT code, with the learned potential PET-MAD choosing the steps, 2 runs (86 atoms): 853 to 1,207 s each on 16 vCPUs (AMD EPYC, Intel Xeon).", "rev-vdW-DF2 relaxation of a slab in our DFT code (76 atoms): 85 s on 16 vCPUs (Intel Xeon).", "rev-vdW-DF2 single point on a slab in our DFT code, with a search for lower electronic states, 3 runs (76 to 86 atoms): 26 to 1,034 s each on 16 vCPUs (AMD EPYC, Intel Xeon).", "r²SCAN+rVV10 single point on a slab in our DFT code, with a search for lower electronic states, 2 runs (76 to 86 atoms): 201 to 291 s each on 16 vCPUs (AMD EPYC).", "optB88-vdW single point on a slab in our DFT code, with a search for lower electronic states, 2 runs (76 to 86 atoms): 104 to 106 s each on 16 vCPUs (AMD EPYC, Intel Xeon).", "RPBE single point on a slab in our DFT code, with a search for lower electronic states, 2 runs (76 to 86 atoms): 88 to 102 s each on 16 vCPUs (Intel Xeon).", "searches for saddles and their ends with a learned potential, and not DFT (86 atoms): 15 s on one shared H100.", "rev-vdW-DF2 force constants of an adsorbate by finite differences in our DFT code, 2 runs (86 atoms): 598 to 607 s each on 16 vCPUs (AMD EPYC, Intel Xeon)."]}